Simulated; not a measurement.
{"formula": "Y6AsN2S2", "space_group": "C2/m", "property": "optical response and colour of a metal", "method": {"name": "r²SCAN", "program": "dft", "known_error": "In our tests on 21 metals, its reflectance near 633 nm missed the measured one by 4 percentage points in the median, but by 19 to 28 in copper, TiN and AuAl₂, and in an earlier test by 38 in VN."}, "notes": ["The spectrum is that of independent particles, without local fields or spin–orbit coupling. The free electrons' damping isn't calculated, but taken as 0.1 eV. The transitions between bands are smeared by 0.1 eV, and their lifetimes, which would smooth peaks and dips, are left out.", "A reflectance is a flat surface's at normal incidence, and the colour is that of its mirror reflection in daylight. They and ε are means over polarisations. The film is free-standing and has that mean ε, and the sunlight is AM1.5G. The sphere is far smaller than the wavelength, and a value for a range is a mean over photon energy.", "The lowest plasmon is taken as the first energy at which ε₁ rises through zero with an ε₂ under 2, or under 5 if that zero is sharp. The strongest peak of energy loss can lie far higher. Over 8 eV ε₁ often grazes zero, so the plasmon can be many eV wide, and another zero could have counted. Its energy hasn't been tested against measurement."], "structure": {"cell": {"a": 6.423, "b": 11.3, "c": 6.553, "beta": 109.03}, "sites": [["Y", "4i", 0.2265, 0, 0.7124], ["Y", "8j", 0.2464, 0.1791, 0.2785], ["As", "2a", 0, 0, 0], ["N", "4h", 0, 0.1646, 0.5], ["S", "4g", 0, 0.3389, 0]], "relaxed_in": "r²SCAN", "starting_structure": "a calculated one from the Alexandria database"}, "values": {"unscreened_plasma_energy_of_free_electrons_eV": 3.0, "least_unscreened_plasma_energy_over_polarisations_eV": 2.48, "polarisation_of_plasmon_and_onset": "in the direction in which the crystal conducts best", "lowest_plasmon_eV": 12.7, "interband_onset_eV": null, "reflectance_percent": {"450 nm": 27, "550 nm": 26, "633 nm": 38, "650 nm": 40}, "permittivity_at_633_nm": {"ε1": -0.28, "ε2": 7.3}, "interband_ε2": {"0.5 eV": 34, "0.75 eV": 19, "1 eV": 13, "1.25 eV": 13, "1.5 eV": 12, "2 eV": 6.8, "3 eV": 5.1, "5 eV": 6.5}, "plasmonic_quality_−ε1/ε2_at_633_nm": 0.04, "colour_CIELAB": {"L*": 61, "a*": 12, "b*": 5, "C*": 13}, "sunlight_absorbed_by_an_opaque_piece_percent": 58, "daylight_through_a_10_nm_film_percent": 58, "width_of_hyperbolic_range_eV": 0.0, "absorption_of_a_small_sphere_in_water_um2_per_um3": {"400 to 700 nm": 22, "700 to 1350 nm": 11}, "mean_interband_ε2_from_800_to_2500_nm": 17}, "ground_state": {"method": "r²SCAN", "program": "dft", "energy_above_hull_meV_per_atom": 87, "magnetic_order": "none"}, "notes_on_the_results": {"notes": ["The free electrons' plasma energy is 3.00 eV (3.5 at 26° from c, 3.0 at 45° from a and 2.5 along b). The plasmon is given for light polarised in the direction in which the crystal conducts best. That polarisation's ε₁ first rises through zero at 1.67 eV, but with an ε₂ of 6.7 that is too damped to count as a plasmon. The lowest zero that is sharp, or has little loss, is the plasmon at 12.70 eV.", "Up to 8 eV, the mean ε₂ of the transitions between bands has a local peak of 6.0 at 2.8 eV. For light polarised in the direction in which the crystal conducts best, the ε₂ of the transitions between bands is already over 1 at 0.3 eV, the lowest energy that is looked at, so no onset is given. A clear window, in which it stays under 1 just above the plasmon, is looked for only where the plasmon lies under 5 eV.", "At 633 nm, by axis, ε is −1.6 + 6.9i at 48° from c, −1.5 + 8.2i along b and 2.3 + 6.7i at 28° from a. Depending on the polarisation, the reflectance runs from 31 to 43%, a contrast of 12 points.", "Between 0.5 and 5 eV, a small sphere of it in water absorbs with its most prominent peak at 2.16 eV, where its cross-section for each volume is 27 μm² per μm³ and ε is 0.00 + 5.0i for the polarisation that absorbs most. By 5 eV that cross-section has risen further, to 36. The sphere's plasmon needs ε₁ near −3.5 and a small ε₂.", "From 0.84 eV to 2.18 eV, ε₁ is negative for one polarisation and positive for another, and that is the widest of several such stretches. But to count as hyperbolic it has to be larger in size than ε₂ in both, and no such range is 0.05 eV wide. Within that stretch it comes nearest at 1.24 eV, where ε is −4.8 + 11i at 4° from c and 4.9 + 15i along b."]}, "run_times": {"this_property": ["r²SCAN single point with independent-particle optics (11 atoms, 288 k-points, 148 bands, k·p interpolation between the k-points): 44 s on 16 vCPUs (AMD EPYC)."]}}